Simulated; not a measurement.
{"series": "Core levels of the products of the adsorption of the compounds SiX4 on bare monoclinic HfO₂(-111)", "what_changes": "the ligands", "about": "These values are gathered from the members' own records, and the series may have further members that aren't given here. A pair of members is compared in the methods that have both. The methods disagree on it if two put it in opposite orders, each by more than any stated margin, and it's otherwise too close to tell if one is within that margin. Signs are counted likewise. A percentage is null where the mean size is within the margin. Agreement between methods doesn't show that they're right.", "quantities": [{"quantity": "Si 2p3/2 binding energy from the clean face's vacuum level, in eV", "methods_and_checks": ["Plane-wave PAW DFT in VASP 6.6.1, as the difference of total energies with and without a core hole, corrected on a surface for the hole's periodic images. Each functional takes the same structure, which r²SCAN+rVV10 in our DFT code relaxed, mostly from a learned potential's proposal. Each element's binding energies are tied to one measured line, so the functionals' agreement on their size shows little, and it's their changes between members that test them. The runs have a frozen core, and on our test molecules r²SCAN's 2p shifts of Al, Si, P and S were on average 6 to 7% larger than all-electron PySCF's, by up to 0.6 eV, and some metals' were off by as large a share or more. A small shift whose initial- and final-state parts nearly cancel can be off by a larger one. A member with unlike atoms of an element gives the sort that its note names. Unless the quantity names an element, that atom can be of another element from one member to the next, as the one that binds comes first. Outside metals each face has its own zero, its vacuum level, so a change of binding energy between faces includes that of their potentials, and spectra wouldn't show it as it stands. Members can differ in their site and coverage, and their own records have the known errors."], "members": [{"member": "SiH4", "note": "2p3/2 of Si in SiH3, bonded to 3 H, and to O of the surface; its sort is unchecked against measurements", "r²SCAN": 105.84, "HSE06": 105.88, "PBEsol": 105.77}, {"member": "SiF4", "note": "2p3/2 of Si in F3Si, bonded to 3 F, and to O of the surface; its sort is unchecked against measurements", "r²SCAN": 109.7, "HSE06": 109.8, "PBEsol": 109.39}, {"member": "SiCl4", "note": "2p3/2 of Si in Cl3Si, bonded to 3 Cl, and to O of the surface; its sort is unchecked against measurements", "r²SCAN": 109.03, "HSE06": 109.13, "PBEsol": 108.78}, {"member": "SiBr4", "note": "2p3/2 of Si in Br3Si, bonded to 3 Br, and to O of the surface; its sort is unchecked against measurements", "r²SCAN": 108.71, "HSE06": 108.81, "PBEsol": 108.5}, {"member": "SiI4", "note": "2p3/2 of Si in I3Si, bonded to 3 I, and to O of the surface; its sort is unchecked against measurements", "r²SCAN": 108.1, "HSE06": 108.23, "PBEsol": 107.97}], "agreement": {"margin": 0.1, "all methods": {"on_each_member's_sign": {"agree": 5, "disagree": 0}, "on_each_pair's_order": {"agree": 10, "disagree": 0}}, "HSE06 against r²SCAN": {"on_each_member's_sign": {"agree": 5, "disagree": 0}, "on_each_pair's_order": {"agree": 10, "disagree": 0}, "mean_difference": 0.094, "mean_absolute_difference_as_percent_of_the_mean_size": 0.1, "mean_absolute_difference_in_changes_between_members_as_percent_of_their_mean_size": 2.1}, "PBEsol against r²SCAN": {"on_each_member's_sign": {"agree": 5, "disagree": 0}, "on_each_pair's_order": {"agree": 10, "disagree": 0}, "mean_difference": -0.194, "mean_absolute_difference_as_percent_of_the_mean_size": 0.2, "mean_absolute_difference_in_changes_between_members_as_percent_of_their_mean_size": 6.9}}}, {"quantity": "shift of the named atom's line from the free molecule's, in eV", "methods_and_checks": ["Plane-wave PAW DFT in VASP 6.6.1, as the difference of total energies with and without a core hole, corrected on a surface for the hole's periodic images. Each functional takes the same structure, which r²SCAN+rVV10 in our DFT code relaxed, mostly from a learned potential's proposal. Each element's binding energies are tied to one measured line, so the functionals' agreement on their size shows little, and it's their changes between members that test them. The runs have a frozen core, and on our test molecules r²SCAN's 2p shifts of Al, Si, P and S were on average 6 to 7% larger than all-electron PySCF's, by up to 0.6 eV, and some metals' were off by as large a share or more. A small shift whose initial- and final-state parts nearly cancel can be off by a larger one. A member with unlike atoms of an element gives the sort that its note names. Unless the quantity names an element, that atom can be of another element from one member to the next, as the one that binds comes first. Outside metals each face has its own zero, its vacuum level, so a change of binding energy between faces includes that of their potentials, and spectra wouldn't show it as it stands. Members can differ in their site and coverage, and their own records have the known errors."], "members": [{"member": "SiH4", "note": "2p3/2 of Si in SiH3, bonded to 3 H, and to O of the surface; counted from free SiH4's Si bonded to 4 H; its sort is unchecked against measurements", "r²SCAN": -1.26, "HSE06": -1.22, "PBEsol": -1.33}, {"member": "SiF4", "note": "2p3/2 of Si in F3Si, bonded to 3 F, and to O of the surface; counted from free SiF4's Si bonded to 4 F; its sort is unchecked against measurements", "r²SCAN": -2.17, "HSE06": -2.17, "PBEsol": -2.2}, {"member": "SiCl4", "note": "2p3/2 of Si in Cl3Si, bonded to 3 Cl, and to O of the surface; counted from free SiCl4's Si bonded to 4 Cl; its sort is unchecked against measurements", "r²SCAN": -1.17, "HSE06": -1.15, "PBEsol": -1.2}, {"member": "SiBr4", "note": "2p3/2 of Si in Br3Si, bonded to 3 Br, and to O of the surface; counted from free SiBr4's Si bonded to 4 Br; its sort is unchecked against measurements", "r²SCAN": -0.95, "HSE06": -0.92, "PBEsol": -0.98}, {"member": "SiI4", "note": "2p3/2 of Si in I3Si, bonded to 3 I, and to O of the surface; counted from free SiI4's Si bonded to 4 I; its sort is unchecked against measurements", "r²SCAN": -0.69, "HSE06": -0.67, "PBEsol": -0.74}], "agreement": {"margin": 0.1, "all methods": {"on_each_member's_sign": {"agree": 5, "disagree": 0}, "on_each_pair's_order": {"agree": 9, "disagree": 0, "too_close_to_tell": 1}}, "HSE06 against r²SCAN": {"on_each_member's_sign": {"agree": 5, "disagree": 0}, "on_each_pair's_order": {"agree": 9, "disagree": 0, "too_close_to_tell": 1}, "mean_difference": 0.022, "mean_absolute_difference_as_percent_of_the_mean_size": 1.8, "mean_absolute_difference_in_changes_between_members_as_percent_of_their_mean_size": 2.8}, "PBEsol against r²SCAN": {"on_each_member's_sign": {"agree": 5, "disagree": 0}, "on_each_pair's_order": {"agree": 9, "disagree": 0, "too_close_to_tell": 1}, "mean_difference": -0.042, "mean_absolute_difference_as_percent_of_the_mean_size": 3.4, "mean_absolute_difference_in_changes_between_members_as_percent_of_their_mean_size": 3.1}}}, {"quantity": "shift from the substrate's own line, of a surface atom that the species has changed, in eV", "methods_and_checks": ["Plane-wave PAW DFT in VASP 6.6.1, as the difference of total energies with and without a core hole, corrected on a surface for the hole's periodic images. Each functional takes the same structure, which r²SCAN+rVV10 in our DFT code relaxed, mostly from a learned potential's proposal. Each element's binding energies are tied to one measured line, so the functionals' agreement on their size shows little, and it's their changes between members that test them. The runs have a frozen core, and on our test molecules r²SCAN's 2p shifts of Al, Si, P and S were on average 6 to 7% larger than all-electron PySCF's, by up to 0.6 eV, and some metals' were off by as large a share or more. A small shift whose initial- and final-state parts nearly cancel can be off by a larger one. A member with unlike atoms of an element gives the sort that its note names. Unless the quantity names an element, that atom can be of another element from one member to the next, as the one that binds comes first. Outside metals each face has its own zero, its vacuum level, so a change of binding energy between faces includes that of their potentials, and spectra wouldn't show it as it stands. Members can differ in their site and coverage, and their own records have the known errors."], "members": [{"member": "SiH4", "note": "1s of surface O bonded to 2 Hf, and to Si of the species; its sort is unchecked against measurements", "r²SCAN": 0.44, "HSE06": 0.4, "PBEsol": 0.38}, {"member": "SiF4", "note": "4f7/2 of surface Hf bonded to 6 O, and to F of the species; its sort is unchecked against measurements", "r²SCAN": 0.1, "HSE06": 0.11, "PBEsol": 0.1}, {"member": "SiCl4", "note": "4f7/2 of surface Hf bonded to 6 O, and to Cl of the species; its sort is unchecked against measurements", "r²SCAN": 0.13, "HSE06": 0.13, "PBEsol": 0.11}, {"member": "SiBr4", "note": "4f7/2 of surface Hf bonded to 6 O, and to Br of the species; its sort is unchecked against measurements", "r²SCAN": 0.01, "HSE06": 0.01, "PBEsol": 0.0}, {"member": "SiI4", "note": "4f7/2 of surface Hf bonded to 6 O, and to I of the species; its sort is unchecked against measurements", "r²SCAN": -0.07, "HSE06": -0.06, "PBEsol": -0.08}], "agreement": {"margin": 0.1, "all methods": {"on_each_member's_sign": {"agree": 2, "disagree": 0, "too_close_to_tell": 3}, "on_each_pair's_order": {"agree": 7, "disagree": 0, "too_close_to_tell": 3}}, "HSE06 against r²SCAN": {"on_each_member's_sign": {"agree": 2, "disagree": 0, "too_close_to_tell": 3}, "on_each_pair's_order": {"agree": 7, "disagree": 0, "too_close_to_tell": 3}, "mean_difference": -0.004, "mean_absolute_difference_as_percent_of_the_mean_size": 8.0, "mean_absolute_difference_in_changes_between_members_as_percent_of_their_mean_size": 9.6}, "PBEsol against r²SCAN": {"on_each_member's_sign": {"agree": 2, "disagree": 0, "too_close_to_tell": 3}, "on_each_pair's_order": {"agree": 7, "disagree": 0, "too_close_to_tell": 3}, "mean_difference": -0.02, "mean_absolute_difference_as_percent_of_the_mean_size": 13.3, "mean_absolute_difference_in_changes_between_members_as_percent_of_their_mean_size": 11.4}}}]}